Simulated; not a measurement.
{"formula": "Sr2Rh5Ga4", "space_group": "Fmmm", "property": "electric field gradients and quadrupole couplings", "method": {"name": "r²SCAN", "program": "dft", "known_error": "In our tests on 74 crystals, 83 quadrupole couplings of various elements lay typically 10% from the measured ones, and within 25% four times in five, though small ones can be far off."}, "notes": ["The gradients are for atoms at rest. Vzz is the tensor's principal value of largest size. A coupling is the size of eQVzz/h, for the isotope's tabulated quadrupole moment Q (Stone, IAEA, INDC(NDS)-0833, 2021). A site's number counts its element's sites in the structure's order."], "caution": "Some of these results are doubtful; see the notes after them.", "values": {"sites": {"Sr": {"Vzz_1e21_V_per_m2": -4.87, "asymmetry": 0.92, "isotope": "87Sr", "quadrupole_coupling_size_MHz": 35.9, "highest_NQR_line_MHz": 5.55}, "Rh1": {"Vzz_1e21_V_per_m2": -4.04, "asymmetry": 0.21}, "Rh2": {"Vzz_1e21_V_per_m2": -6.53, "asymmetry": 0.68}, "Rh3": {"Vzz_1e21_V_per_m2": -11.7, "asymmetry": 0.07}, "Ga": {"Vzz_1e21_V_per_m2": -9.61, "asymmetry": 0.74, "Vzz_axis": "at 37° to its shortest bond (to Rh)", "isotope": "69Ga", "quadrupole_coupling_size_MHz": 39.7, "highest_NQR_line_MHz": 21.6}}}, "structure": {"cell": {"a": 5.868, "b": 10.019, "c": 14.186}, "sites": [["Sr", "8i", 0, 0, 0.3699], ["Rh", "4a", 0, 0, 0], ["Rh", "8e", 0.25, 0.25, 0], ["Rh", "8f", 0.25, 0.25, 0.25], ["Ga", "16m", 0, 0.1598, 0.1298]], "relaxed_in": "r²SCAN", "starting_structure": "a calculated one from the Alexandria database"}, "ground_state": {"method": "r²SCAN", "program": "dft", "energy_above_hull_meV_per_atom": 38, "magnetic_order": "none"}, "notes_on_the_results": {"notes": ["By Löwdin's projections, Ga's p orbital along the axis of Vzz holds 0.79 electrons, and the two across it 0.66 each on average. These counts move charge from anions to cations, so they compare only between sites with like neighbours, and to about 0.03 electron. In our tests an imbalance of under 0.2 electron followed the gradient poorly.", "At Sr, Rh1, Rh2 and Rh3, a coarser mesh of k-points may change the gradient by up to a quarter, or by 0.04 × 10²¹ V/m² where it is small.", "Where the asymmetry is near 1, Vzz's sign and axis say little."]}, "run_times": {"this_property": ["r²SCAN single point with electric field gradients (11 atoms, 980 k-points): 25 s on 16 vCPUs (AMD EPYC).", "r²SCAN single point with electric field gradients (11 atoms, 448 k-points): 39 s on 4 vCPUs (AMD EPYC).", "r²SCAN single point (11 atoms, 448 k-points): 60 s on 4 vCPUs (AMD EPYC).", "Together these used 13 vCPU-minutes."]}}